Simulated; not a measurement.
{"formula": "WRu3", "space_group": "I4/mmm", "property": "orbital make-up of the electronic states", "method": {"name": "r²SCAN, with Löwdin's projections of the states", "program": "our DFT code", "known_error": "In our tests on 61 crystals, our DFT code and VASP agreed within 0.05 eV on a centre and 1 point on a share nine times in ten, but another choice of orbitals often changes a share by 10 to 60% of itself, and typically moves a centre by 0.1 eV, or by 0.3 for an early metal's d and 0.7 for a metal's p."}, "notes": ["Our DFT code projects the states on free atoms' orbitals, made orthogonal by Löwdin's method, and our own script averages over energy, so counts and shares are approximate.", "A shell's centre is the mean energy of the middle 80% of its filled states, over all its element's atoms, and its marks are the means around their 10% and 90% points. Its count includes its share of the bonds, so a formally empty shell has one too.", "Energies are from the Fermi level, and states are counted down to −12 eV, or −17 for W 5d. A shell may have gaps between its marks, so its centre is a mean and needn't be a level. Weight in a distant band can pull a mark far out, and the centre too.", "Densities of states are of both spins, and are converged to about 5%, except beside narrow peaks and in dips. Those at the Fermi level are averaged over about 0.1 eV, so beside a steep edge they take in its tail.", "The rest of the states lies in shells that aren't named, such as most elements' outer s, or in no orbital, as between the atoms. Most metals' empty p shells aren't projected on, so their neighbours' counts and shares take in part of that weight.", "These states are calculated without spin–orbit coupling, which would split W 5d."], "caution": "The crystal's structure or ground state is in some doubt; see the notes after the results.", "structure": {"cell": {"a": 3.829, "c": 7.698}, "sites": [["W", "2a", 0, 0, 0], ["Ru", "2b", 0, 0, 0.5], ["Ru", "4d", 0, 0.5, 0.25]], "relaxed_in": "r²SCAN", "starting_structure": "a calculated one from the Open Quantum Materials Database"}, "values": {"filled_shells": {"W 5d": {"electrons_per_atom": 4.8, "centre_eV": -3.14, "lower_mark_eV": -5.5, "upper_mark_eV": -0.8}, "Ru 4d": {"electrons_per_atom": 7.2, "centre_eV": -2.97, "lower_mark_eV": -5.4, "upper_mark_eV": -0.7}}, "states_at_the_fermi_level_per_eV_per_atom": 0.8, "mean_states_per_eV_per_atom_in_ranges_from_the_fermi_level": {"−1.5 to 0 eV": 1.1, "−0.3 to 0 eV": 0.89, "0 to 0.3 eV": 0.74, "0 to 1.5 eV": 0.85}, "shares_at_the_fermi_level_percent": {"Ru 4d": 75, "W 5d": 16, "the rest": 9}, "states_at_the_fermi_level_per_eV_per_atom_of_its_element": {"W 5d": 0.51, "Ru 4d": 0.8}}, "ground_state": {"method": "r²SCAN", "program": "our DFT code", "energy_above_hull_meV_per_atom": 80, "magnetic_order": "none"}, "notes_on_the_results": {"notes": ["Within 1.5 eV of the Fermi level the density of states, per eV and atom and averaged over about 0.1 eV, is highest (1.26) at −0.65 eV. Within 1.5 eV of the Fermi level it is lowest (0.71) at +0.20 eV.", "The remaining notes are on the crystal's structure and ground state.", "The crystal lies 80 meV per atom above another structure of this formula, one from the Materials Project in space group P6_3/mmc."]}, "run_times": {"this_property": ["Our DFT code, r²SCAN single point with density of states (4 atoms, 10×10×10 k-mesh, 19×19×19 k-mesh for the density of states): 22 s on 4 vCPUs (AMD EPYC)."]}}